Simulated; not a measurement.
{"molecule": "BFBr", "what": "The cross section and rate for the ionisation of bromofluoroboron by electrons, with its polarisability, in the gas", "formula": "BBrF", "about": "Each species is calculated as one molecule in vacuum, in its lowest form found. Molecules are chosen to fill series, and some have never been made.", "series": ["The ions of MFBr, in the gas", "The ions of BBrX, in the gas", "The ions of BFX, in the gas", "The ions of BFₙBr, in the gas", "The ions of BF₂₋ₙBrₙ, in the gas", "The ions of BFBrₙ, in the gas"], "method": {"structure": "The lowest form found of the neutral, a doublet, from starts that the learned potential OrbMol-v2 proposed. It was relaxed in ωB97X-D3(BJ), in PySCF.", "cross_section": "The binary-encounter-Bethe (BEB) model of Kim and Rudd (Phys. Rev. A 50, 3954), a formula with no fitted constant, on the binding and kinetic energies of Hartree–Fock orbitals from PySCF 2.15.1. Those are in def2-TZVP. The level with the largest share (93%) of the orbital that ωB97X-D3(BJ)'s ion lacks is moved to ωB97M-V's vertical ionisation energy, as is any that lies above that, and the others keep Hartree–Fock's energies, which are often too deep. The rates depend strongly on those levels, so they're rougher than the peak. It's the total over all the ions that a collision gives, but leaves out excitation followed by autoionisation. Orbitals of like energies are listed together. Atoms beyond Ne have that basis uncontracted, and SBKJC core potentials, after Huo and Kim (Chem. Phys. Lett. 319, 576). Ionisation from those cores is left out.", "on_G₀W₀'s_levels": "The same sum, on ωB97X-D3(BJ)'s orbitals in that basis, with their binding energies from PySCF's G₀W₀ (density-fitted, by analytic continuation), and with no level moved. Each estimates a band of the photoelectron spectrum, without spin–orbit coupling, though beyond about 20 eV a real band often breaks up into satellites. Levels that DFT puts deeper than 40 eV only keep DFT's energies, and are marked so. A level's make-up is Löwdin's, in the free atoms' orbitals. Each spin has levels of its own, which only roughly stand for the ion's multiplets.", "dipole_and_polarisability": "ωB97M-V without its VV10 term, in PySCF, with all electrons in x2c-TZVPPall and diffuse functions. The polarisability is the electronic part alone, from the dipole in small static fields."}, "checks_against_measurements": ["On 13 measured peak cross sections of main-group molecules (etchants, CO2 and halides of Si, Ga, Ge and Sn), BEB on Hartree–Fock's levels is off by a mean of 1.54 Å² (20.6%), and it misses the limits that were set beforehand (20% in values, 50% in their differences, and 85% of those with the right sign). Its mean signed error is -9.8%, and its largest is 3.71 Å². Its differences between related molecules are 38% off, and 10 of the 11 that are clearly not zero have the right sign. On those 13, BEB on G₀W₀'s levels is off by 22.7%, and misses the limits too. On 7 more (alcohols, oxides of nitrogen and C2H2), which are too few to judge, the two are off by 12.5% and 20.6%, or 16.1% and 19.5% with a rough value for SiMe4.", "The rates, and the cross sections away from the peak, aren't checked.", "On 240 measured photoelectron bands up to 20 eV, of 50 small closed-shell molecules with no metal (matched in order), G₀W₀ is off by a mean of 0.24 eV (1.6%) and at most 1.0 eV, which passes the limit of 3% that was set beforehand. On 58 measured first bands of closed shells, many with heavy atoms, G₀W₀ is off by a mean of 0.15 eV (1.3%) and at most 0.5 eV, which passes the limit of 3% that was set beforehand. Radicals' aren't checked.", "On 16 measured polarisabilities (of hydrides, halides, three metallocenes and OsO4), ωB97M-V is off by a mean of 0.31 Å³ (3.6%), which passes the limit of 6% that was set beforehand, as do its trends. It had no case like this one, so this counts as unchecked."], "vertical_ionisation_energy_eV": {"ωB97M-V": 9.08, "PBE0-D3(BJ)": 9.33, "r²SCAN-D4": 9.35, "B2GP-PLYP-D3(BJ)": 9.2, "CCSD(T)": 9.17}, "Hartree–Fock_orbitals_[binding_eV,kinetic_eV,electrons]": [[10.2, 29.3, 1, "moved to the ionisation energy"], [12.1, 18.8, 2], [12.2, 18.7, 1], [12.5, 22.4, 1], [15.1, 27.2, 1], [16.4, 27.4, 1], [19.5, 79.3, 3], [20.1, 78.7, 1], [22.3, 80.0, 2], [29.0, 14.7, 2], [45.2, 103.4, 2], [210.7, 296.9, 2], [716.9, 1013.3, 2]], "BEB_cross_section_Å²": {"10 eV": 0.0803, "12 eV": 0.259, "15 eV": 1.07, "20 eV": 2.43, "30 eV": 4.4, "50 eV": 6.02, "70 eV": 6.36, "100 eV": 6.18, "200 eV": 4.93, "500 eV": 2.93, "1000 eV": 1.79}, "its_peak": {"eV": 74, "Å²": 6.36}, "BEB_rate_coefficient_for_Maxwellian_electrons_m³_per_s": {"kT = 2 eV": {"value": 1.8e-16, "with_the_methods'_highest_and_lowest_ionisation_energies": [1.6e-16, 1.8e-16]}, "kT = 3 eV": {"value": 1.4e-15, "with_the_methods'_highest_and_lowest_ionisation_energies": [1.3e-15, 1.4e-15]}, "kT = 5 eV": {"value": 8.9e-15, "with_the_methods'_highest_and_lowest_ionisation_energies": [8.6e-15, 8.9e-15]}, "kT = 10 eV": {"value": 4.5e-14, "with_the_methods'_highest_and_lowest_ionisation_energies": [4.4e-14, 4.5e-14]}}, "on_G₀W₀'s_levels": {"G₀W₀_levels_[binding_eV,kinetic_eV,electrons,make-up]": [[9.4, 32.3, 1, "31% B 2s, 31% B 2p"], [11.8, 20.2, 2, "91% Br 4p"], [12.0, 20.1, 1, "90% Br 4p"], [12.0, 22.9, 1, "86% Br 4p"], [14.7, 32.1, 1, "60% Br 4p"], [15.4, 31.0, 1, "54% Br 4p"], [17.5, 77.2, 3, "86% F 2p"], [17.8, 74.6, 1, "82% F 2p"], [20.2, 80.9, 2, "81% F 2p"], [25.2, 14.8, 2, "79% Br 4s"], [39.0, 104.0, 2, "82% F 2s"], [190.0, 296.5, 2, "100% B 1s", "DFT's"], [675.3, 1012.8, 2, "100% F 1s", "DFT's"]], "BEB_cross_section_Å²": {"10 eV": 0.0462, "12 eV": 0.222, "15 eV": 1.09, "20 eV": 2.57, "30 eV": 4.73, "50 eV": 6.46, "70 eV": 6.82, "100 eV": 6.63, "200 eV": 5.29, "500 eV": 3.14, "1000 eV": 1.91}, "its_peak": {"eV": 74, "Å²": 6.82}, "BEB_rate_coefficient_for_Maxwellian_electrons_m³_per_s": {"kT = 2 eV": 1.7e-16, "kT = 3 eV": 1.4e-15, "kT = 5 eV": 9.3e-15, "kT = 10 eV": 4.8e-14}, "agreement": "Its first level, at 9.39 eV, is 3% above ωB97M-V's vertical ionisation energy without its spin–orbit shift. Its peak is 7% above that on Hartree–Fock's levels, and its rate at kT = 3 eV is within 1% of theirs."}, "in_ωB97M-V": {"dipole_moment_D": 0.11, "mean_polarisability_Å³": 5.88}, "atoms_in_ωB97X-D3(BJ)_Å": "B 0.000 0.000 0.000; F -1.223 -0.304 0.331; Br 1.035 -1.063 -1.201", "run_times": ["ωB97X-D3(BJ) relaxations of a neutral species, with its vibrations, and its single points in four functionals and with spin–orbit coupling, and its ions at that structure, its Hartree–Fock orbitals and its dipole in small fields, in PySCF (3 atoms): 104 s on 4 vCPUs (AMD EPYC).", "ωB97X-D3(BJ) single points of a neutral and its cation, with the neutral's Hartree–Fock orbitals and G0W0 levels, in PySCF (3 atoms): 18 s on 4 vCPUs (AMD EPYC)."]}